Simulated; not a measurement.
{"formula": "MnFeAlB2", "space_group": "Amm2", "property": "altermagnetism and spin splitting", "method": {"name": "r²SCAN", "program": "dft", "known_error": "Its classing of a given order agreed with a second analysis for all 137 antiferromagnets in our tests, so it is as sure as the calculated order and structure."}, "notes": ["The remaining notes are on the crystal's structure and ground state.", "r²SCAN puts the magnetic metals Cr, Fe and Co too low in energy beside many of their compounds, so one that has been made can seem unstable, most of all where that element is among its competing phases.", "r²SCAN can give a metal moments that are too large, or that the real one lacks, and can choose the wrong order."], "structure": {"cell": {"a": 2.837, "b": 2.922, "c": 11.085}, "sites": [["Mn", "2a", 0, 0, 0], ["Fe", "2a", 0, 0, 0.2928], ["Al", "2b", 0.5, 0, 0.6475], ["B", "2b", 0.5, 0, 0.441], ["B", "2b", 0.5, 0, 0.8537]], "relaxed_in": "r²SCAN", "starting_structure": "a calculated one from the Open Quantum Materials Database"}, "values": {"is_altermagnet": false, "largest_spin_moment_within_a_sphere_μB": 1.78}, "ground_state": {"method": "r²SCAN", "program": "dft", "energy_above_hull_meV_per_atom": 3, "magnetic_order": "antiferromagnetic"}, "notes_on_the_results": {"notes": ["In the calculated order, spins are parallel out to 2.72 Å, and opposed in all of the Fe–Fe pairs at 2.84 Å and in all of the Mn–Mn pairs at 2.84 Å. The real crystal's pattern can be another.", "It isn't an altermagnet, since a translation takes one spin's atoms to the other's, which makes the two spins' bands the same at every k-point. None of the orders that were searched is one."]}}